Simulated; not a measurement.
{"formula": "BaHf2CuAs4", "space_group": "Cmcm", "property": "electric field gradients and quadrupole couplings", "method": {"name": "r²SCAN", "program": "dft", "known_error": "In our tests on 74 crystals, 83 quadrupole couplings of various elements lay typically 10% from the measured ones, and within 25% four times in five, though small ones can be far off."}, "notes": ["The gradients are for atoms at rest. Vzz is the tensor's principal value of largest size. A coupling is the size of eQVzz/h, for the isotope's tabulated quadrupole moment Q (Stone, IAEA, INDC(NDS)-0833, 2021). A site's number counts its element's sites in the structure's order.", "Spin–orbit coupling is left out, which can move the gradients at and beside Hf. In our tests it moved some heavy elements' by next to nothing, and Bi's in Bi₂Se₃ by over half."], "caution": "Some of these results are doubtful; see the notes after them.", "values": {"sites": {"Ba": {"Vzz_1e21_V_per_m2": 3.49, "asymmetry": 0.74, "isotope": "137Ba", "quadrupole_coupling_size_MHz": 19.9, "highest_NQR_line_MHz": 10.8}, "Hf": {"Vzz_1e21_V_per_m2": 2.4, "asymmetry": 0.65, "isotope": "177Hf", "quadrupole_coupling_size_MHz": 196, "highest_NQR_line_MHz": 40.0}, "Cu": {"Vzz_1e21_V_per_m2": -2.4, "asymmetry": 0.77, "Vzz_axis": "along a", "isotope": "63Cu", "quadrupole_coupling_size_MHz": 12.8, "highest_NQR_line_MHz": 6.98}, "As1": {"Vzz_1e21_V_per_m2": -3.98, "asymmetry": 0.73, "isotope": "75As", "quadrupole_coupling_size_MHz": 30.0, "highest_NQR_line_MHz": 16.3}, "As2": {"Vzz_1e21_V_per_m2": 5.34, "asymmetry": 0.46, "isotope": "75As", "quadrupole_coupling_size_MHz": 40.1, "highest_NQR_line_MHz": 20.8}, "As3": {"Vzz_1e21_V_per_m2": 7.42, "asymmetry": 0.23, "isotope": "75As", "quadrupole_coupling_size_MHz": 55.8, "highest_NQR_line_MHz": 28.1}}}, "structure": {"cell": {"a": 3.948, "b": 13.672, "c": 13.532}, "sites": [["Ba", "4c", 0, 0.1158, 0.25], ["Hf", "8f", 0, 0.3727, 0.0622], ["Cu", "4c", 0, 0.8398, 0.25], ["As", "4a", 0, 0, 0], ["As", "4c", 0, 0.4348, 0.25], ["As", "8f", 0, 0.2577, 0.6038]], "relaxed_in": "r²SCAN", "starting_structure": "a calculated one from the Alexandria database"}, "ground_state": {"method": "r²SCAN", "program": "dft", "energy_above_hull_meV_per_atom": 4, "magnetic_order": "none"}, "notes_on_the_results": {"notes": ["By Löwdin's projections, Cu's d orbitals hold 9.68 electrons, and dxy + dx²−y² − (dxz + dyz)/2 − dz² is −0.01, with z along the axis of Vzz. These counts move charge from anions to cations, so they compare only between sites with like neighbours, and to about 0.03 electron. A positive imbalance makes Vzz more positive, but uneven p orbitals, which aren't counted, often outweigh it.", "At Ba, Hf, As1, As2 and As3, a coarser mesh of k-points may change the gradient by up to a quarter, or by 0.04 × 10²¹ V/m² where it is small."]}, "run_times": {"this_property": ["r²SCAN single point with electric field gradients, 2 runs (16 atoms): 21 s (240 k-points) and 45 s (576 k-points) on 16 vCPUs (Intel Xeon).", "r²SCAN single point (16 atoms, 240 k-points): 19 s on 16 vCPUs (AMD EPYC).", "Together these used 23 vCPU-minutes."]}}